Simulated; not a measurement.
{"formula": "Mg8PtSn2", "space_group": "Immm", "property": "electric field gradients and quadrupole couplings", "method": {"name": "r²SCAN", "program": "dft", "known_error": "These runs use's own PAW data, which differ from the ground state's."}, "notes": ["The gradients are for atoms at rest. Vzz is the tensor's principal value of largest size. A coupling is the size of eQVzz/h, for the isotope's tabulated quadrupole moment Q (Stone, IAEA, INDC(NDS)-0833, 2021). A site's number counts its element's sites in the structure's order.", "Spin–orbit coupling is left out, which can move the gradients at and beside Pt and Sn. In our tests it moved some heavy elements' by next to nothing, and Bi's in Bi₂Se₃ by over half.", "We haven't compared a gradient at Pt with measurement, so the known error doesn't cover it."], "caution": "Some of these results are doubtful; see the notes after them.", "structure": {"cell": {"a": 4.843, "b": 6.732, "c": 14.44}, "sites": [["Mg", "4g", 0, 0.2261, 0], ["Mg", "4i", 0, 0, 0.1801], ["Mg", "8l", 0, 0.2438, 0.3657], ["Pt", "2b", 0, 0.5, 0.5], ["Sn", "4j", 0.5, 0, 0.3209]], "relaxed_in": "r²SCAN", "starting_structure": "a calculated one from the Alexandria database"}, "values": {"sites": {"Mg1": {"Vzz_1e21_V_per_m2": -1.7, "asymmetry": 0.03, "isotope": "25Mg", "quadrupole_coupling_size_MHz": 8.2, "highest_NQR_line_MHz": 2.46}, "Mg2": {"Vzz_1e21_V_per_m2": 0.62, "asymmetry": 0.43, "isotope": "25Mg", "quadrupole_coupling_size_MHz": 3.0, "highest_NQR_line_MHz": 0.871}, "Mg3": {"Vzz_1e21_V_per_m2": -1.98, "asymmetry": 0.71, "isotope": "25Mg", "quadrupole_coupling_size_MHz": 9.51, "highest_NQR_line_MHz": 2.64}, "Pt": {"Vzz_1e21_V_per_m2": -8.93, "asymmetry": 0.69, "Vzz_axis": "along b"}, "Sn": {"Vzz_1e21_V_per_m2": 2.23, "asymmetry": 0.73}}}, "ground_state": {"method": "r²SCAN", "program": "dft", "energy_above_hull_meV_per_atom": 67, "magnetic_order": "none"}, "notes_on_the_results": {"notes": ["At Pt, a coarser mesh of k-points changes the gradient by 7%.", "By Löwdin's projections in the DFT code, Pt's d orbitals hold 9.48 electrons, and dxy + dx²−y² − (dxz + dyz)/2 − dz² is −0.02, with z along the axis of Vzz. These counts move charge from anions to cations, so they compare only between sites with like neighbours, and to about 0.03 electron. A positive imbalance makes Vzz more positive, but uneven p orbitals, which aren't counted, often outweigh it.", "The gradient at Pt is what is left of large parts that cancel.", "At Mg1, Mg2, Mg3 and Sn, a coarser mesh of k-points may change the gradient by up to a quarter, or by 0.04 × 10²¹ V/m² where it is small.", "The remaining notes are on the crystal's structure and ground state.", "The crystal's relaxation moved far from the starting structure.", "The crystal's relaxation began in space group C2/m with 11 atoms in the primitive cell, and ended within 0.03 Å of the higher symmetry of space group Immm."]}, "run_times": {"this_property": ["r²SCAN single point with electric field gradients (11 atoms, 960 k-points): 2.8 min on 4 vCPUs (Intel Xeon).", "r²SCAN single point with electric field gradients on a coarser k-mesh as a check (11 atoms, 384 k-points): 61 s on 4 vCPUs (Intel Xeon).", "r²SCAN single point (11 atoms, 384 k-points): 14 s on 16 vCPUs (AMD EPYC).", "Together these used 19 vCPU-minutes."]}}